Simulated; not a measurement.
{"formula": "Sc4NiRh2", "space_group": "R-3m", "property": "optical response and colour of a metal", "method": {"name": "r²SCAN", "program": "dft", "known_error": "In our tests on 21 metals, its reflectance near 633 nm missed the measured one by 4 percentage points in the median, but by 19 to 28 in copper, TiN and AuAl₂, and in an earlier test by 38 in VN."}, "notes": ["The spectrum is that of independent particles, without local fields or spin–orbit coupling. The free electrons' damping isn't calculated, but taken as 0.1 eV. The transitions between bands are smeared by 0.1 eV, and their lifetimes, which would smooth peaks and dips, are left out.", "A reflectance is a flat surface's at normal incidence, and the colour is that of its mirror reflection in daylight. They and ε are means over polarisations. The film is free-standing and has that mean ε, and the sunlight is AM1.5G. The sphere is far smaller than the wavelength, and a value for a range is a mean over photon energy. The dip is the lowest clear local minimum from 390 to 750 nm, and its place is only rough.", "The lowest plasmon is taken as the first energy at which ε₁ rises through zero with an ε₂ under 2, or under 5 if that zero is sharp. The strongest peak of energy loss can lie far higher. Over 8 eV ε₁ often grazes zero, so the plasmon can be many eV wide, and another zero could have counted. Its energy hasn't been tested against measurement."], "values": {"unscreened_plasma_energy_of_free_electrons_eV": 4.09, "polarisation_of_plasmon_and_onset": "none, as they are those of the mean ε", "lowest_plasmon_eV": 11.08, "interband_onset_eV": null, "reflectance_percent": {"450 nm": 35, "550 nm": 46, "633 nm": 57, "650 nm": 58}, "permittivity_at_633_nm": {"ε1": -5.6, "ε2": 14}, "dip_in_reflectance": {"wavelength_nm": 460, "reflectance_percent": 34}, "interband_ε2": {"0.5 eV": 36, "0.75 eV": 32, "1 eV": 36, "1.25 eV": 28, "1.5 eV": 23, "2 eV": 13, "3 eV": 10, "5 eV": 8.9}, "plasmonic_quality_−ε1/ε2_at_633_nm": 0.39, "colour_CIELAB": {"L*": 74, "a*": 6, "b*": 14, "C*": 15}, "sunlight_absorbed_by_an_opaque_piece_percent": 45, "daylight_through_a_10_nm_film_percent": 39, "width_of_hyperbolic_range_eV": 0.0, "absorption_of_a_small_sphere_in_water_um2_per_um3": {"400 to 700 nm": 19, "700 to 1350 nm": 5.7}, "mean_interband_ε2_from_800_to_2500_nm": 31}, "structure": {"cell": {"a": 4.485, "c": 22.04}, "sites": [["Sc", "6c", 0, 0, 0.1258], ["Sc", "6c", 0, 0, 0.3769], ["Ni", "3a", 0, 0, 0], ["Rh", "6c", 0, 0, 0.2529]], "relaxed_in": "r²SCAN", "starting_structure": "a calculated one from the Alexandria database"}, "ground_state": {"method": "r²SCAN", "program": "dft", "energy_above_hull_meV_per_atom": 30, "magnetic_order": "none"}, "notes_on_the_results": {"notes": ["The mean ε₁ first rises through zero at 0.79 eV, but with an ε₂ of 37 that is too damped to count as a plasmon. The lowest zero that is sharp, or has little loss, is the plasmon at 11.08 eV.", "Up to 8 eV, the mean ε₂ of the transitions between bands has local peaks of 15 at 4.0 eV and 11 at 5.5 eV. It is already over 1 at 0.3 eV, the lowest energy that is looked at, so no onset is given. A clear window, in which it stays under 1 just above the plasmon, is looked for only where the plasmon lies under 5 eV.", "At 633 nm, depending on the polarisation, it reflects 58% across c and 55% along c, a contrast of 3 points.", "Between 0.5 and 5 eV, a small sphere of it in water absorbs with its most prominent peak at 2.40 eV, where its cross-section for each volume is 25 μm² per μm³ and ε is −0.30 + 8.8i for the polarisation that absorbs most. By 5 eV that cross-section has risen further, to 60. The sphere's plasmon needs ε₁ near −3.5 and a small ε₂.", "From 0.76 eV to 0.92 eV, ε₁ is negative for one polarisation and positive for another, and that is the widest of several such stretches. But to count as hyperbolic it has to be larger in size than ε₂ in both, and no such range is 0.05 eV wide. Within that stretch it comes nearest at 0.78 eV, where ε is −2.0 + 38i across c and 1.9 + 33i along c."]}, "run_times": {"this_property": ["r²SCAN single point with independent-particle optics (7 atoms, 500 k-points, 122 bands, k·p interpolation between the k-points): 71 s on 4 vCPUs (AMD EPYC)."]}}